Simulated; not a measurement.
{"formula": "KPrSiS4", "space_group": "P2_1", "property": "spontaneous polarisation and its reversal", "method": {"name": "r²SCAN+rVV10, by the Berry phase along a path from a relaxed non-polar structure, at 0 K", "program": "Our DFT code, with our own scripts for that structure, the path, the branch and the barrier", "known_error": "In our tests on 22 ferroelectric phases, the polarisation at 0 K was typically 28% from the one measured at finite temperature and usually too high, by half or more in all five with barriers under 5 meV per atom. At worst it was 6.6 times the measured one in SrBi₂Ta₂O₉ and 3.5 times in Sn₂P₂S₆, or 1.9 and 2.3 times other published values, which we took up only after seeing those misses. No measurement tests the barrier or the field."}, "notes": ["The polarisation is the change from the reference, a non-polar structure halfway to the reversed crystal, on the one branch that the Berry phase follows over 6 points of a path from there to the crystal, which are interpolated and not relaxed. It is the charge that this route carries, and one that moves other atoms, or turns whole molecules, can give another size or the opposite sign.", "The reference was relaxed with its symmetry held, and is given with its own axes, origin and order of sites.", "The shifts of the crystal's sites run from the reference to the crystal, and are measured from the mean of the S atoms.", "The reference is the top of the path. Another route could be easier.", "The ideal field comes from the path's steepest slope of the energy against the polarisation, with the whole crystal turning over at once. Real crystals switch at far lower fields, by moving the walls between domains, if they don't break down first.", "Of six far references that were found, DFT was given only the two that a learned potential, PET-OMat, chose after relaxing each itself. No value here is the potential's.", "References were sought only in the crystal's primitive cell. An antipolar order that needs a larger cell wasn't tried, and could lie far lower, even below the crystal.", "The tests that give the known error had no compound of Pr.", "The remaining notes are on the crystal's structure and ground state.", "Pr is calculated as trivalent, with its 4f electrons held in the core, so their moment and levels are left out. Its PAW file is pslibrary's, regenerated with an added f projector that was set by agreement with VASP.", "The gap in r²SCAN+rVV10 is usually too narrow, but the 4f levels that are left out, above all Pr's and Tb's, can really lie inside a wide gap, and make the real one narrower still."], "caution": "Some of these results are doubtful; see the notes after them.", "structure": {"cell": {"a": 6.523, "b": 6.617, "c": 8.574, "beta": 107.72}, "sites": [["K", "2a", 0.2223, 0, 0.4324], ["Pr", "2a", 0.2706, 0.0132, 0.9487], ["Si", "2a", 0.2864, 0.4885, 0.1879], ["S", "2a", 0.0917, 0.4878, 0.3423], ["S", "2a", 0.1018, 0.456, 0.9367], ["S", "2a", 0.4834, 0.7506, 0.2221], ["S", "2a", 0.4847, 0.75, 0.7655]], "relaxed_in": "r²SCAN+rVV10", "starting_structure": "a calculated one from the Open Quantum Materials Database"}, "values": {"spontaneous_polarisation_μC_per_cm2": 6.6, "switching_barrier_upper_bound_meV_per_atom": 1.7, "polar_well_depth_upper_bound_meV_per_atom": 1.7, "ideal_switching_field_upper_bound_MV_per_cm": 2.6, "its_components_along_the_axes_μC_per_cm2": {"b": 6.6}, "quanta_between_branches_μC_per_cm2": {"b": 30.1}, "shifts_along_the_polarisation_Å": {"K": 0.09, "Pr": 0.18, "Si": 0.02, "S1": 0.01, "S2": -0.2, "S3": 0.08, "S4": 0.11}, "reference_band_gap_eV": 2.8, "reference_energy_above_the_crystal_meV_per_atom": 1.7, "reference_structure": {"space_group": "P2_1/m", "cell": {"a": 6.526, "b": 6.561, "c": 8.576, "beta": 107.56}, "sites": [["K", "2e", 0.223, 0.25, 0.433], ["Pr", "2e", 0.2694, 0.25, 0.948], ["Si", "2e", 0.7133, 0.25, 0.8117], ["S", "2e", 0.8956, 0.25, 0.0642], ["S", "2e", 0.9082, 0.25, 0.6573], ["S", "4f", 0.4999, 0.502, 0.7711]]}}, "ground_state": {"method": "r²SCAN+rVV10", "program": "our DFT code", "energy_above_hull_meV_per_atom": 0, "magnetic_order_without_4f_moments": "none"}, "notes_on_the_results": {"notes": ["The path has a gap at every point that was calculated.", "The search went on to far references, which take a large shear, or a shift of over 1.2 Å for some atom or 0.56 Å as a root mean square. Their paths' values are printed only for comparison, since a real crystal may well not switch by so long a route.", "A far one, in space group Cmcm, lies 283 meV per atom above the crystal. Its unrelaxed path's barrier is 283 meV per atom, and it carries 6.6 μC/cm².", "A far one, in space group P2_12_12, lies 112 meV per atom above the crystal. Its unrelaxed path's barrier is 594 meV per atom, and it carries 53.5 μC/cm²."]}, "run_times": {"this_property": ["Our DFT code, r²SCAN+rVV10 relaxation, 5 runs (14 atoms): from 7 s (3×3×3 k-mesh, 2 steps) to 30 s (36 k-points, 16 steps) on 16 vCPUs (AMD EPYC), summing to 82 s.", "Our DFT code, r²SCAN+rVV10 single point (14 atoms, 120 k-points): 8 s on 16 vCPUs (AMD EPYC).", "Our DFT code, r²SCAN+rVV10 single point (14 atoms, 96 k-points): 23 s on 4 vCPUs (AMD EPYC).", "Our DFT code, r²SCAN+rVV10 single point with band energies, 4 runs (14 atoms): from 7 s (30 k-points, bands at 26 k-points) to 12 s (3×3×3 k-mesh, bands at 56 k-points) on 16 vCPUs (AMD EPYC), summing to 43 s.", "Our DFT code, r²SCAN+rVV10 single point with band energies, 3 runs (14 atoms): from 13 s (24 k-points, bands at 4 k-points) to 18 s (3×3×3 k-mesh, bands at 14 k-points) on 4 vCPUs (AMD EPYC), summing to 48 s.", "Our DFT code, r²SCAN+rVV10 single point with Berry-phase polarisation, 15 runs (14 atoms, 48 k-points): 14 to 26 s each on 4 vCPUs (AMD EPYC), summing to 5.3 min.", "Our DFT code, r²SCAN+rVV10 single point with Berry-phase polarisation, 11 runs (14 atoms, 5×5×5 k-mesh): 10 to 15 s each on 16 vCPUs (AMD EPYC), summing to 2.2 min.", "The learned potential PET-OMat, screening of polarisation-switching paths (14 atoms, 6 paths): 24 s on 4 vCPUs (Intel Xeon).", "Together these used 98 vCPU-minutes."]}}